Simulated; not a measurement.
{"formula": "TaSn2", "space_group": "Fddd", "property": "Mössbauer parameters", "of": {"nucleus": "119Sn"}, "method": {"name": "r²SCAN", "program": "dft", "known_error": "In our tests its isomer shifts missed 27 measured ones by 0.12 mm/s on average, and its splittings were typically a quarter off, and too large for tin(II)."}, "notes": ["The parameters are for atoms at rest. The splitting has the sign of eQVzz, for the excited nucleus's tabulated quadrupole moment Q of −132 mb (Stone, IAEA, INDC(NDS)-0833, 2021). A site's number counts its element's sites in the structure's order.", "The isomer shift is against CaSnO₃ or SnO₂, from the density at the nucleus by a straight line that is fitted to measured shifts. How well it ranks similar crystals hasn't been tested.", "Spin–orbit coupling is left out, which can move the gradients at and beside Ta and Sn. In our tests it moved some heavy elements' by next to nothing, and Bi's in Bi₂Se₃ by over half.", "The remaining notes are on the crystal's structure and ground state.", "r²SCAN puts grey tin, the reference for Sn, about 0.1 eV per atom too far below white tin, the metal (against the real difference in Mehl et al., arXiv:2010.07168). So a metal's formation energy can be about 0.1 eV too high for each Sn atom, as our fit to measured intermetallics also finds, with a wide scatter. That changes its energy above the hull only where elemental Sn is a competing phase."], "values": {"sites": {"Sn1": {"isomer_shift_mm_per_s": 2.06, "quadrupole_splitting_mm_per_s": 2.52, "Vzz_1e21_V_per_m2": -29.0, "asymmetry": 0.55, "Vzz_axis": "at 21° to its shortest bond (to Ta)"}, "Sn2": {"isomer_shift_mm_per_s": 2.04, "quadrupole_splitting_mm_per_s": 2.07, "Vzz_1e21_V_per_m2": -23.9, "asymmetry": 0.54, "Vzz_axis": "at 31° to its shortest bond (to Ta)"}}, "mean_isomer_shift_mm_per_s": 2.05}, "structure": {"origin_choice": 2, "cell": {"a": 5.68, "b": 9.809, "c": 19.26}, "sites": [["Ta", "16g", 0.125, 0.125, 0.2526], ["Sn", "16f", 0.125, 0.2928, 0.125], ["Sn", "16g", 0.125, 0.125, 0.5436]], "relaxed_in": "r²SCAN", "starting_structure": "a measured one from the Crystallography Open Database"}, "ground_state": {"method": "r²SCAN", "program": "dft", "energy_above_hull_meV_per_atom": 47, "magnetic_order": "none"}, "notes_on_the_results": {"notes": ["By Löwdin's projections, Sn1's valence shell holds 1.44 s and 2.59 p electrons, of which the p orbital along the axis of Vzz holds 1.05 electrons, and the two across it 0.77 each on average; Sn2's valence shell holds 1.45 s and 2.64 p electrons, of which the p orbital along the axis of Vzz holds 1.04 electrons, and the two across it 0.80 each on average. These counts move charge from anions to cations, so they compare only between sites with like neighbours, and to about 0.03 electron. They can explain a change of tens of percent in a gradient, but no smaller one. In a few test crystals an s electron was worth about +3.6 mm/s of shift, and a p electron −0.4."]}, "run_times": {"this_property": ["r²SCAN single point with electric field gradients (12 atoms, 768 k-points): 19 s on 16 vCPUs (Intel Xeon).", "r²SCAN single point with electric field gradients (12 atoms, 324 k-points): 35 s on 4 vCPUs (Intel Xeon).", "r²SCAN single point (12 atoms, 324 k-points): 36 s on 4 vCPUs (AMD EPYC).", "Together these used 9.8 vCPU-minutes."]}}